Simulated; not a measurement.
{"formula": "U3Cu4Ge4", "space_group": "Immm", "property": "altermagnetism and spin splitting", "method": {"name": "r²SCAN", "program": "dft", "known_error": "Its classing of a given order agreed with a second analysis for all 137 antiferromagnets in our tests, so it is as sure as the calculated order and structure."}, "notes": ["These values belong to the calculated collinear order, which may well not be the real one, and another order would have others.", "The values leave out spin–orbit coupling.", "The remaining notes are on the crystal's structure and ground state.", "A partly filled 5f shell has several states in r²SCAN, and a calculation can end in one that is up to 0.1 eV per atom above the lowest, with another gap and another ranking of the magnetic orders. In our tests, r²SCAN's volumes for metals with moments on uranium ran from 4% too small to 7% too large.", "The moments on uranium are the spins alone, without the orbital moment, which opposes the spin and is usually as large or larger. The real moments on uranium, and their order, may be quite different, and in many such metals they vanish.", "DFT can miss strong correlation in the 5f bands of uranium, so the real states at the Fermi level may be quite different.", "r²SCAN can give a metal moments that are too large, or that the real one lacks, and can choose the wrong order."], "caution": "The crystal's structure or ground state is in some doubt; see the notes after the results.", "values": {"is_altermagnet": false, "largest_spin_moment_within_a_sphere_μB": 2.44}, "structure": {"cell": {"a": 4.366, "b": 6.525, "c": 13.967}, "sites": [["U", "2a", 0, 0, 0], ["U", "4j", 0.5, 0, 0.3708], ["Cu", "8l", 0, 0.3113, 0.3313], ["Ge", "4h", 0, 0.1935, 0.5], ["Ge", "4i", 0, 0, 0.2149]], "relaxed_in": "r²SCAN", "starting_structure": "a calculated one from the Materials Project"}, "ground_state": {"method": "r²SCAN", "program": "dft", "energy_above_hull_meV_per_atom": 0, "magnetic_order": "antiferromagnetic"}, "notes_on_the_results": {"notes": ["In the calculated order, spins are parallel out to 3.73 Å, and opposed in all of the U1–U1 pairs at 4.37 Å and in all of the U2–U2 pairs at 4.37 Å. An element's sites are numbered as they come in the structure. The real crystal's pattern can be another.", "It isn't an altermagnet, since a translation takes one spin's atoms to the other's, which makes the two spins' bands the same at every k-point. None of the orders that were searched is one.", "The remaining notes are on the crystal's structure and ground state.", "In its magnetic order, a distortion strains the crystal by up to 0.3%, which is averaged out in the structure that is given."]}}